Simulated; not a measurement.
{"formula": "LaPdSn3", "space_group": "I4mm", "property": "relaxed structure and formation energy", "method": {"name": "r²SCAN", "program": "dft", "known_error": "On alloys and other crystals with few anions or none in our tests, it missed measured formation enthalpies by 0.05 eV per atom and volumes by 1.5% on average. Its competing phases and elements may have used any of our builds. Put on one zero, their energies agreed within 0.13 meV per atom in nine of ten, but about one magnetic run in fifty ended in another state."}, "notes": ["A learned potential took the relaxation's first steps, and DFT finished it. No distortion of lower symmetry was looked for, except any that an order of spins or orbitals brings, so the crystal may be unstable against one.", "The values with spin–orbit coupling rest on a further run, with no atom moved. All the others leave it out.", "The hull is built from a list of measured and predicted phases of these elements, in the same method. Most of those were relaxed by a learned potential and then loosely by DFT, which in a few left the potential's cell as it was.", "In our tests the cohesive energies of 22 transition metals missed by 0.4 eV per atom on average, and a compound carries its elements' errors in proportion.", "The states at the Fermi level are averaged over about 0.1 eV.", "A label such as Sn1 counts that element's sites, in the structure's order.", "The formation energy is relative to double hcp La, fcc Pd (ferromagnetic in r²SCAN, unlike the real metal; the moments lower that metal by about 10 meV per Pd atom) and grey Sn.", "r²SCAN puts grey tin, the reference for Sn, about 0.1 eV per atom too far below white tin, the metal (against the real difference in Mehl et al., arXiv:2010.07168). So a metal's formation energy can be about 0.1 eV too high for each Sn atom, as our fit to measured intermetallics also finds, with a wide scatter. That changes its energy above the hull only where elemental Sn is a competing phase."], "values": {"formation_energy_eV_per_atom": -0.647, "energy_above_hull_meV_per_atom": 52, "cohesive_energy_eV_per_atom": 4.21, "band_gap_eV": 0.0, "states_at_fermi_level_per_eV_per_atom": 0.25, "unenhanced_sommerfeld_coefficient_mJ_per_K2_per_mol_of_atoms": 0.58, "density_g_per_cm3": 7.76, "volume_Å3_per_atom": 25.73, "magnetic_order": "none", "formation_energy_with_spin_orbit_eV_per_atom": -0.645, "band_gap_with_spin_orbit_eV": 0.0, "states_at_fermi_level_with_spin_orbit_per_eV_per_atom": 0.25, "dimensions_of_bonding": 3, "is_polar": true, "nearest_neighbours_Å": {"Pd–Sn": 2.58, "La–Sn": 3.54}, "neighbours": {"La": "12 Sn (8 at 3.54 and 4 at 3.74 Å) and 5 Pd (1 at 3.58 and 4 at 3.90 Å)", "Pd": "5 Sn (1 at 2.58 and 4 at 2.65 Å) and 5 La (1 at 3.58 and 4 at 3.90 Å)", "Sn1": "1 Pd at 2.58 Å, 4 Sn at 3.03 Å and 4 La at 3.54 Å", "Sn2": "2 Pd at 2.65 Å (135° apart), 2 Sn at 3.03 Å and 4 La (2 at 3.54 and 2 at 3.74 Å) [4 more Sn at 3.45 Å]"}, "lowest_mixture_of_other_formulas": [{"formula": "La2PdSn6", "space_group": "Cmce", "share_of_atoms": 0.6, "formation_energy_eV_per_atom": -0.668, "structure_is_by_analogy": true}, {"formula": "La2Pd3Sn5", "space_group": "Ibam", "share_of_atoms": 0.333, "formation_energy_eV_per_atom": -0.794, "structure_is_from": "Alexandria"}, {"formula": "PdSn", "space_group": "Pnma", "share_of_atoms": 0.067, "formation_energy_eV_per_atom": -0.503, "structure_is_from": "the Materials Project"}], "energy_above_that_mixture_meV_per_atom": 52}, "structure": {"cell": {"a": 4.884, "c": 10.788}, "sites": [["La", "2a", 0, 0, 0], ["Pd", "2a", 0, 0, 0.332], ["Sn", "2a", 0, 0, 0.5714], ["Sn", "4b", 0, 0.5, 0.2372]], "relaxed_in": "r²SCAN", "before_relaxation": {"source": "a calculated one from the Open Quantum Materials Database", "space_group": "I4mm", "cell": {"a": 4.9, "c": 10.76}, "sites": [["La", "2a", 0, 0, 0], ["Pd", "2a", 0, 0, 0.3398], ["Sn", "2a", 0, 0, 0.5798], ["Sn", "4b", 0, 0.5, 0.2425]]}}, "notes_on_the_results": {"notes": ["Another structure of this formula, one from OQMD in space group Cmmm, lies 52 meV per atom below the crystal. That structure has a formation energy of −0.699 eV per atom and 26.0 Å³ per atom, and is listed with 10 atoms in its primitive cell. On its own mesh of k-points, that structure's gap is zero in r²SCAN.", "No lower state came from starting with parallel spins."]}, "run_times": {"relaxation_and_ground_state": ["The learned potential PET-MAD, first guess at the structure, which DFT may not use (5 atoms): 10 s on 4 vCPUs (AMD EPYC).", "r²SCAN single point, 5 runs (5 atoms): from 5 s (245 k-points, light settings) to 16 s (800 k-points) on 4 vCPUs (Intel Xeon), summing to 50 s.", "r²SCAN relaxation (5 atoms, 288 k-points, 6 steps): 22 s on 4 vCPUs (Intel Xeon).", "r²SCAN relaxation (5 atoms, 800 k-points, 5 steps): 11 s on 16 vCPUs (AMD EPYC).", "r²SCAN single point with band energies (5 atoms, 400 k-points, bands at 153 k-points): 22 s on 4 vCPUs (Intel Xeon).", "r²SCAN single point with density of states (5 atoms, 147 k-points, 1,176-point k-mesh for the density of states): 20 s on 4 vCPUs (Intel Xeon).", "r²SCAN+SOC single point with density of states (5 atoms, 147 k-points, 1,176-point k-mesh for the density of states): 9 s on 16 vCPUs (AMD EPYC).", "Together these used 14 vCPU-minutes."]}}